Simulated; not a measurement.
{"formula": "CsRbGeBr4", "space_group": "I4mm", "property": "Bader charges", "method": {"name": "r²SCAN+rVV10, with Bader's analysis of the density", "program": "our DFT code", "known_error": "In our tests on over 100 crystals, our DFT code's and VASP's mean charges of an element differed by 0.01 e in the median, and by about 0.3 e at most, in perchlorates, where our DFT code's match a calculation with all the electrons."}, "notes": ["Sites are numbered by element in the order of the structure's list, and are given only where an element's atoms differ by 0.05 e or more.", "A Bader charge is not an oxidation state: in a salt it's usually smaller, and in an alloy it also counts how the atoms share the space.", "Our own script averages the atoms' charges, and gives any maximum of the density on a bond between two like atoms of a non-metal or metalloid to those atoms.", "The remaining notes are on the crystal's structure and ground state.", "The gap of a halide in r²SCAN+rVV10 is typically 25 to 35% too narrow, by our tests."], "structure": {"cell": {"a": 5.434, "c": 17.463}, "sites": [["Cs", "2a", 0, 0, 0], ["Rb", "2a", 0, 0, 0.2811], ["Ge", "2a", 0, 0, 0.6434], ["Br", "2a", 0, 0, 0.4769], ["Br", "2a", 0, 0, 0.7992], ["Br", "4b", 0, 0.5, 0.145]], "relaxed_in": "r²SCAN+rVV10", "starting_structure": "a calculated one from the Alexandria database"}, "values": {"mean_charges_e": {"Cs": 0.85, "Rb": 0.87, "Ge": 0.99, "Br": -0.68}, "charges_of_unlike_sites_e": {"Br1": -0.75, "Br2": -0.71, "Br3": -0.63}, "mean_basin_volumes_Å3": {"Cs": 39.4, "Rb": 30.6, "Ge": 16.7, "Br": 40.3}}, "ground_state": {"method": "r²SCAN+rVV10", "program": "our DFT code", "energy_above_hull_meV_per_atom": 25, "magnetic_order": "none"}, "notes_on_the_results": {"notes": ["The basins leave out 4% of the cell, where the density is under 0.001 electrons per bohr³."]}, "run_times": {"this_property": ["Our DFT code, r²SCAN+rVV10 single point with Bader charges (7 atoms, 147 k-points): 28 s on 4 vCPUs (Intel Xeon)."]}}